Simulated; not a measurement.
{"formula": "WO3", "space_group": "Im-3", "property": "large polarons", "method": {"name": "r²SCAN, by Fröhlich's model and Feynman's solution of it, from the band masses, the Born charges and the vibrations at Γ", "program": "dft", "known_error": "In our tests on six simple semiconductors and halides, the electrons' coupling lay within 20% of the value that follows from measurements in five (listed by Devreese, arXiv:cond-mat/0004497) and was half of it in CuCl (whose measured phonon we took from memory), and holes, edges of d or f bands and compounds of Pb, Bi or Po weren't tested."}, "notes": ["Spin–orbit coupling is left out. Where an edge is made of the levels of W, other than s levels, it can change that carrier's mass severalfold, and the other values change with the mass.", "Masses are in electron masses, at the polar phonons' energy from each band edge, and α is the Fröhlich coupling. The model leaves out short-range forces, which can trap a carrier whatever its α.", "Here k is in the reciprocal vectors of the cell that is given.", "The remaining notes are on the crystal's structure and ground state.", "The gap in r²SCAN is typically 20 to 30% too narrow, by our tests.", "With spin–orbit coupling a gap in r²SCAN is usually too narrow, so it needn't be nearer the real one than the gap without."], "caution": "Some of these results are doubtful; see the notes after them.", "structure": {"cell": {"a": 7.476}, "sites": [["W", "8c", 0.25, 0.25, 0.25], ["O", "24g", 0, 0.2159, 0.2802]], "relaxed_in": "r²SCAN", "starting_structure": "a calculated one from the Materials Project"}, "values": {"electron_frohlich_coupling": null, "electron_polaron_binding_meV": null, "electron_polaron_mass_m_e": null, "hole_frohlich_coupling": null, "hole_polaron_binding_meV": null, "hole_polaron_mass_m_e": null, "mean_longitudinal_polar_phonon_meV": null}, "ground_state": {"method": "r²SCAN", "program": "dft", "energy_above_hull_meV_per_atom": 41, "magnetic_order": "none"}, "notes_on_the_results": {"notes": ["A vibration at Γ is imaginary, at 285i cm⁻¹, so the crystal would distort. That vibration's kinetic energy is 76% O and 24% W.", "ε∞ is 7.99. What follows is for the undistorted crystal, and leaves out any vibration that stays imaginary with the long wave's own field. By the others, 1/ε∞ − 1/ε₀, as a mean over directions, is 0.152, which is over 1/ε∞, as it can be only in an unstable crystal. The longitudinal polar modes that screen most lie between 45 and 113 meV. Of all this, only ε∞ counts as a value.", "Electrons, at Γ: the conductivity mass is 0.29, and α uses ⟨√m⟩² = 0.39, over 3 bands. Summed over the polar modes, α is 1.23, and with a mean phonon of 85 meV the length √(ħ/2mω) is 10.7 Å. The polaron is bound by 107 meV, and its mass is 0.38. With the band's anisotropy, the coupling is taken to add to the polaron's mass as α = 1.45 would in a round band. By direction and band, the masses run from about 0.19 to 8.6 or more, so one mass stands for them only roughly. None of these numbers for the electrons counts as a value, since the crystal would distort, and since in r²SCAN another valley at H, or a flat stretch of the band, lies within 0.05 eV of their edge, and the model leaves that out.", "Holes, at H: the conductivity mass is 3.8, and α uses ⟨√m⟩² = 4.0, over 3 bands. Summed over the polar modes, α is 3.94, and with a mean phonon of 85 meV the length √(ħ/2mω) is 3.3 Å. The polaron is bound by 356 meV, and its mass is 11. The bands' mixing, which is left out, would make the polaron heavier. By direction and band, the masses run from about 1.8 to 35 or more, so one mass stands for them only roughly. So heavy a carrier, with so short a length, may really be a small polaron, which this model doesn't describe. None of these numbers for the holes counts as a value, since the crystal would distort, and since in r²SCAN another valley at a point near k = (0.17, 0, 0), or a flat stretch of the band, lies within 0.05 eV of their edge, and the model leaves that out.", "With so narrow a calculated gap, ε∞ and a light band's mass can be far off, and the polarons' values with them.", "The remaining notes are on the crystal's structure and ground state.", "The crystal lies 41 meV per atom above another structure of this formula, a measured one (COD 2106293) in space group P-1."]}, "run_times": {"this_property": ["r²SCAN DFPT Γ-point phonons, permittivity and Born charges with their ground state (16 atoms, 5×5×5 k-mesh, further k-points of its own for the field's response): 45 s on 16 vCPUs (AMD EPYC).", "r²SCAN single point with band energies, 6 runs (16 atoms, 4×4×4 k-mesh): from 8 s (bands at 2 k-points) to 16 s (bands at 56 k-points) on 4 vCPUs (AMD EPYC), summing to 65 s.", "Together these used 16 vCPU-minutes."]}}